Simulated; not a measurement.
{"formula": "Ba3Al2Sn4", "space_group": "C2/m", "property": "electric field gradients and quadrupole couplings", "method": {"name": "r²SCAN", "program": "dft", "known_error": "In our tests on 74 crystals, 83 quadrupole couplings of various elements lay typically 10% from the measured ones, and within 25% four times in five, though small ones can be far off."}, "notes": ["The gradients are for atoms at rest. Vzz is the tensor's principal value of largest size. A coupling is the size of eQVzz/h, for the isotope's tabulated quadrupole moment Q (Stone, IAEA, INDC(NDS)-0833, 2021). A site's number counts its element's sites in the structure's order.", "Spin–orbit coupling is left out, which can move the gradients at and beside Sn. In our tests it moved some heavy elements' by next to nothing, and Bi's in Bi₂Se₃ by over half.", "At Ba1, Ba2, Sn1 and Sn2, a coarser mesh of k-points may change the gradient by up to a quarter, or by 0.04 × 10²¹ V/m² where it is small."], "caution": "Some of these results are doubtful; see the notes after them.", "values": {"sites": {"Ba1": {"Vzz_1e21_V_per_m2": 4.3, "asymmetry": 0.56, "isotope": "137Ba", "quadrupole_coupling_size_MHz": 24.5, "highest_NQR_line_MHz": 12.9}, "Ba2": {"Vzz_1e21_V_per_m2": 5.51, "asymmetry": 0.83, "isotope": "137Ba", "quadrupole_coupling_size_MHz": 31.4, "highest_NQR_line_MHz": 17.4}, "Al": {"Vzz_1e21_V_per_m2": 1.15, "asymmetry": 0.92, "Vzz_axis": "at 80° to its shortest bond (to Sn)", "isotope": "27Al", "quadrupole_coupling_size_MHz": 4.09, "highest_NQR_line_MHz": 1.1}, "Sn1": {"Vzz_1e21_V_per_m2": -5.01, "asymmetry": 0.69}, "Sn2": {"Vzz_1e21_V_per_m2": -18.6, "asymmetry": 0.36}}}, "structure": {"cell": {"a": 13.704, "b": 4.664, "c": 9.714, "beta": 109.55}, "sites": [["Ba", "2a", 0, 0, 0], ["Ba", "4i", 0.3913, 0, 0.3208], ["Al", "4i", 0.2929, 0, 0.6541], ["Sn", "4i", 0.1143, 0, 0.3932], ["Sn", "4i", 0.2917, 0, 0.9439]], "relaxed_in": "r²SCAN", "starting_structure": "a calculated one from the Open Quantum Materials Database"}, "ground_state": {"method": "r²SCAN", "program": "dft", "energy_above_hull_meV_per_atom": 0, "magnetic_order": "none"}, "notes_on_the_results": {"notes": ["By Löwdin's projections, Al's p orbital along the axis of Vzz holds 0.62 electrons, and the two across it 0.70 each on average. These counts move charge from anions to cations, so they compare only between sites with like neighbours, and to about 0.03 electron. In our tests an imbalance of under 0.2 electron followed the gradient poorly.", "Where the asymmetry is near 1, Vzz's sign and axis say little.", "The remaining notes are on the crystal's structure and ground state.", "The ground state's bands, in r²SCAN, touch or overlap only slightly, and that functional can close a real gap."]}, "run_times": {"this_property": ["r²SCAN single point with electric field gradients, 2 runs (9 atoms): 16 s (768 k-points) and 39 s (1,620 k-points) on 16 vCPUs (AMD EPYC).", "r²SCAN single point (9 atoms, 375 k-points): 14 s on 16 vCPUs (AMD EPYC).", "Together these used 18 vCPU-minutes."]}}